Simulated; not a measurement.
{"property": "binding of a point defect to a dislocation", "host": "Si", "host_structure": "diamond-cubic", "dislocation": "90° Shockley partial", "burgers_vector": "1/6⟨112⟩, 2.22 Å long", "line": "⟨110⟩", "glide_plane": "{111}", "form": "glide set, with the double-period reconstruction", "defect": "interstitial Cl", "series": ["Interstitials at the 90° Shockley partial (double period) in Si, by defect", "Interstitial Cl at the dislocations of Si, by dislocation", "Interstitial Cl at the 90° Shockley partial (double period) in diamond-cubic elements, by host"], "definition": "The defect's energy in the perfect crystal less that at its best place found at the core, each over the same cell without it, so that a positive value means attraction. The defect is defined by the atoms added and removed, and may take any shape. The main value has the Fermi level at the middle of each method's own gap, and on each side the charge that HSE06 makes stable there, among those found. The cores' own bands keep their filling.", "cell": "A periodic cell of 576 atoms, 15.4 Å long along the line, has two straight dislocations of opposite sign, joined by a ribbon of intrinsic stacking fault. Each lies 19 Å from the nearest other, and the cell was strained to cancel its mean stress, except along the line. One dislocation takes the defect.", "method": "Plane-wave PAW DFT in our DFT code, at 0 K, with no vibrations or spin–orbit coupling. Every run has a cutoff of 330 eV (the middle of its fade, and below the program's default for many elements) and Gaussian smearing of 0.01 eV. r²SCAN relaxed the structures, at its own lattice. The values in HSE06 and a dielectric-dependent r²SCAN hybrid (8.5% exact exchange, which is 1/ε∞ in r²SCAN) are single points on those. Each supercell's energy follows our DFT code's search for lower electronic states, magnetic ones included. The reference is a perfect supercell of 576 atoms with the same length along the line. Forces are under 0.02 eV/Å, at the k-point (¼, ¼, ¼). Charged cells have Kumagai and Oba's correction, with r²SCAN's static permittivity (a mean of 11.7), and the two cells are aligned by the potential at the atoms farthest from the cores. A charge counts only where our own test finds its carriers bound to the defect, and not spread through the cell or along a core. A carrier that only a hybrid's own relaxation would trap is missed.", "search": "At the core the learned potential PET-MAD made 96 relaxations, from unlike hollows and other places and from random leaps. At each charge of the main search another learned potential relaxed 76 starts. DFT relaxed 12 structures: the lowest of those, and at other charges its own lowest. The perfect crystal was searched likewise, with 7 in DFT.", "known_errors": "This kind of calculation missed its small check against measurements. In Si, r²SCAN binds neutral O 44% and neutral B 90% more strongly than measured, and neutral Au 53% more weakly, though measurements average over sites. A weaker check of sites, mostly against images of nitride alloys, passed with 9 of 10: in eight cases in GaN, AlN and diamond (four from one experiment) r²SCAN puts the solute on the observed side of the core, as its size alone would, and in GaN it picks the dislocation that gathers more Al, but not the one that gathers more Mg. Binding energies in other hosts, and the charge levels, are unchecked. In 15 repeats, a cell with 1.8 times the atoms changed r²SCAN's binding by 0.025 eV (3%) on average, and by up to 0.08 eV (20%) for a charged dopant in GaAs. In 5, a longer line changed it by 0.016 eV (1%) on average. In 29 random cases, two searches from different seeds, one twice as wide and neither with exchanges of atoms, gave main values within 0.05 eV in 25. For a vacancy and an interstitial in SiC they differed by 0.6 and 0.7 eV (19 and 66%). In 6 cases the energy at some charge differed by over 0.1 eV, so the other charges and the levels are less sure. On 67 bindings in 14 semiconductors, r²SCAN in VASP differed by 0.024 eV (2%) on average, and at most by 0.18 eV (43%), for Cu in InP. That leaves out five in which VASP ended in another spin state, and those in which it gave no value. In 58 tests of r²SCAN, PBEsol and RPBE on small cells, these settings gave forces within 0.5% of those at 600 eV with the default cores.", "charge": {"at_the_core": 1, "in_the_perfect_crystal": 1}, "binding_energy_eV": {"r²SCAN": 1.77, "HSE06": 1.75, "dielectric-dependent r²SCAN hybrid": 1.81}, "agreement": "All find attraction. They span 0.06 eV, or 3% of their mean size.", "by_charge": {"+1": {"r²SCAN at the core": "2 Si at 2.19–2.21 Å, 0.0 μB", "r²SCAN in the perfect crystal": "2 Si at 2.14 Å, 0.0 μB", "binding_eV": {"r²SCAN": 1.77, "HSE06": 1.75}}, "0": {"r²SCAN at the core": "leaves electrons in a band", "r²SCAN in the perfect crystal": "2 Si at 2.16–2.17 Å, 1.0 μB"}, "−1": {"r²SCAN at the core": "10 Si at 2.63–3.10 Å, 0.0 μB", "r²SCAN in the perfect crystal": "leaves electrons in a band"}, "−3": {"r²SCAN at the core": "leaves electrons in a band", "r²SCAN in the perfect crystal": "not calculated"}}, "charge_levels": {"about": "Transitions between the charges that count, in eV above the perfect crystal's valence edge, so with no shallow, hydrogen-like ones. HSE06 has only the charges that r²SCAN makes stable in or near its gap, at the core or in the crystal. The core's are given only within the window in which the clean core stays neutral, as judged by the clean array's bands and by opening a bond to trap two carriers.", "r²SCAN": {"crystal's_gap": 0.77, "in_the_perfect_crystal": {"+1/0": 0.74}, "window": [0.07, 0.59], "at_the_core": "none found", "binding_eV_with_the_Fermi_level_at_the_window's_ends": [1.77, 1.77]}, "HSE06": {"crystal's_gap": 1.15, "in_the_perfect_crystal": {"+1/0": 1.1}, "window": [0.09, 0.97], "at_the_core": {"+1/−1": 0.86}, "binding_eV_with_the_Fermi_level_at_the_window's_ends": [1.75, 1.96]}}, "structures_in_r²SCAN": {"about": "Of the main states. Atoms are given in Å from the guest, with z along the line, and at the core y normal to {111}. The crystal's nearest neighbours are 2.36 Å apart. An interstitial's clean site is the six nearest atoms of the clean cell. A Löwdin charge depends on its basis, and suits only a comparison of the two places.", "clean_core": {"period_ang": 7.7, "in_7.70_ang_of_line": {"rings_of_3_4_5_or_7_atoms": {"5": 4, "7": 8}, "atoms_without_their_four_usual_neighbours": {}}, "shortest_and_longest_bonds_ang": {"Si–Si": [2.31, 2.46]}, "least_and_greatest_bond_angle_deg": [94, 134]}, "at_the_core": {"ang_from_the_core's_middle": 2.7, "side": "away from the extra half-plane (stretched)", "clean_site's_Voronoi_volume_percent_over_the_crystal's": 3.6, "electron's_potential_energy_at_the_clean_site_over_the_far_atoms'_eV": -0.19, "nearest_atoms": "2 Si at 2.19–2.21 Å", "host_atoms_that_moved_over_0.3_bonds": 2, "Lowdin_charge_e": -0.04, "moment_added_to_the_cell_muB": 0.0, "charge_correction_eV": 0.06, "atoms": ["Cl 0.00 0.00 0.00", "Si -2.17 0.24 -0.05", "Si 1.66 1.44 -0.16", "Si -2.22 -2.09 0.22", "Si 2.46 0.50 1.84", "Si -0.69 -2.85 -1.40", "Si 1.55 -2.84 -0.40", "Si 2.46 0.51 -2.17", "Si -2.62 1.20 2.00", "Si 2.53 -1.89 1.59", "Si -2.59 1.21 -2.13", "Si 1.01 3.70 -0.16", "Si 2.75 -1.86 -2.16", "Si -1.13 0.43 3.79", "Si 1.11 1.29 3.68", "Si -1.13 0.42 -3.87", "Si -0.56 -1.88 -3.59"]}, "in_the_perfect_crystal": {"nearest_atoms": "2 Si at 2.14 Å", "host_atoms_that_moved_over_0.3_bonds": 2, "Lowdin_charge_e": 0.0, "moment_added_to_the_cell_muB": 0.0, "charge_correction_eV": 0.06, "atoms": ["Cl 0.00 0.00 0.00", "Si -0.01 1.98 0.81", "Si 0.01 -1.98 0.81", "Si 1.18 -2.27 -1.24", "Si -1.18 2.27 -1.24", "Si 2.31 2.16 0.81", "Si -2.31 -2.16 0.81", "Si 0.00 -1.20 -3.04", "Si 0.00 1.20 -3.04", "Si -3.28 -1.18 -1.13", "Si 3.28 1.18 -1.13", "Si -1.17 2.07 2.81", "Si 1.17 -2.07 2.81", "Si 3.30 -1.21 -1.12", "Si -3.30 1.21 -1.12"]}}, "run_times": ["r²SCAN relaxation of the host alone in the dipole's cell, with a search for lower electronic states, in our DFT code (576 atoms): 339 s on 32 vCPUs (AMD EPYC).", "a search of a defect's sites and shapes, with the learned potential PET-MAD, 2 runs (576 atoms): 268 to 348 s each on 16 vCPUs (AMD EPYC).", "r²SCAN relaxation of the defect in the dipole's cell, with a search for lower electronic states, in our DFT code, 12 runs (577 atoms): 25 to 60 s each on one H100.", "relaxations with a learned potential, and not DFT, 10 runs (577 atoms): 8 to 15 s each on one shared H100.", "r²SCAN relaxation of the host after the guest has left, in the dipole's cell, with a search for lower electronic states, in our DFT code (576 atoms): 39 s on one H100.", "HSE06 single point of the defect in the dipole's cell, with a search for lower electronic states, in our DFT code, 2 runs (577 atoms): 46 to 52 s each on one H100.", "HSE06 single point of the host alone in the dipole's cell, with a search for lower electronic states, in our DFT code (576 atoms): 44 s on one H200.", "r²SCAN relaxation of carriers that the clean core traps, in the dipole's cell, with a search for lower electronic states, in our DFT code, 2 runs (576 atoms): 328 to 339 s each on 32 vCPUs (AMD EPYC).", "dielectric-dependent r²SCAN hybrid single point of the defect in the dipole's cell, with a search for lower electronic states, in our DFT code (577 atoms): 67 s on one H100.", "dielectric-dependent r²SCAN hybrid single point of the host alone in the dipole's cell, with a search for lower electronic states, in our DFT code (576 atoms): 54 s on one H200.", "r²SCAN relaxation of the host alone in the perfect supercell, with a search for lower electronic states, in our DFT code (576 atoms): 321 s on 32 vCPUs (AMD EPYC).", "r²SCAN relaxation of the defect in the perfect supercell, with a search for lower electronic states, in our DFT code, 7 runs (577 atoms): 333 to 1,174 s each on 32 vCPUs (AMD EPYC).", "HSE06 single point of the defect in the perfect supercell, with a search for lower electronic states, in our DFT code, 2 runs (577 atoms): 44 to 52 s each on one H200.", "HSE06 single point of the host alone in the perfect supercell, with a search for lower electronic states, in our DFT code (576 atoms): 47 s on one H100.", "dielectric-dependent r²SCAN hybrid single point of the defect in the perfect supercell, with a search for lower electronic states, in our DFT code (577 atoms): 55 s on one H200.", "dielectric-dependent r²SCAN hybrid single point of the host alone in the perfect supercell, with a search for lower electronic states, in our DFT code (576 atoms): 56 s on one H200."]}